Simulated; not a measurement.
{"property": "binding energies and charge levels of a defect pair", "host": "zinc-blende AlAs", "formula": "AlAs", "space_group": "F-43m", "defect": "a vacancy of As next to an interstitial H", "symbol": "v_As–H_i", "method": "The defects' values and the gaps are calculated by DFT, and not measured. The main ones are the hybrid HSE06's, with r²SCAN's beside them where those were obtained. The program is the DFT code, a plane-wave PAW code, at 420 eV, with one mean-value k-point in each supercell. In every functional the cell is held at r²SCAN's lattice, and the host's sites and the distances between them are r²SCAN's. At each charge r²SCAN relaxed many starts in the small cell (sites, bonds made or broken, spins and random moves), and the best of those in the main cell. HSE06 then relaxed the best few at the charges that might be stable, with further starts where a carrier might settle on one atom. In the main cell the lowest states' energies add r²SCAN's change from that k-point to a 2×2×2 mesh. Charged cells have Kumagai and Oba's correction (Phys. Rev. B 89, 195205), by our own code, with the static permittivity. Band edges are the perfect crystal's in the same functional, a hybrid's from a coarse mesh plus r²SCAN's change to a fine one, and they aren't shifted to the measured gap. As a check of the size, r²SCAN's lowest structures were relaxed again in the large cell. There is no spin–orbit coupling, dispersion term or vibrational energy. Each run's spin is collinear and fixed. Open shells with no net spin were tried only on dangling bonds in a covalent crystal, or where some moments had turned over by themselves. Holes on separate anions were mostly tried only with parallel spins, so their net spin is undecided.", "known_error": "Against 60 measured levels of pairs, most of them in Si and none a deep one in an oxide, this method's HSE06 missed by 0.09 eV on average and by at most 0.42, so close levels or spins may be in the wrong order, and 14 of the 60 came out metastable or at or beyond a band's edge. Against 18 measured binding energies HSE06 missed by 0.21 eV on average and by at most 0.74, nearly always binding too strongly. Other functionals' values weren't checked against measurements. Levels in wide-gap oxides and nitrides are probably less sure, since they move with the share of exact exchange. The large cell moved about 95% of r²SCAN's levels and bindings by 0.09 eV or less, though it tends to move a layered host's further. Searching 61 defects again, with three times the random moves, found a lower state in HSE06 for 5 of them, by 0.2 to 0.5 eV, and at 7 of 183 stable charges.", "definitions": "The two parts are nearest neighbours of their kinds of site, and an interstitial lies beside its partner or on an atom beside it. A binding energy is the separate parts' energy less the pair's, so it's positive where they attract. At a fixed charge the parts share it in the cheapest way that their counted states allow, which may leave a hole (h⁺) or an electron (e⁻) to the crystal. At a given Fermi level each has its own stable charge, and electrons come and go at that level. A neutral defect is the lowest of its neutral state and its charged ones with their carriers given to the crystal, at the band's edge or self-trapped. Each charge has the lowest sites, shape and spin that were found for it, so a level may join states on unlike sites. Levels are thermodynamic. Stable charges, structures and unlabelled values are HSE06's. A level at or just beyond an edge is of a localised state, and may lie inside the real gap, above all where HSE06's is too narrow. Another functional's values are for the same charges, from its own valence band, and may lie outside its own gap. They're left out where no such state was obtained in it, or its lowest isn't counted. A state isn't counted if a carrier has over 30% of its weight spread on the far half of the atoms, so shallow, hydrogen-like levels are missing, and such a donor or acceptor shows as charged across the gap. Nor is one in which the host breaks down at an extreme charge, by joining its anions with more holes than the parts bring or by further atoms leaving their sites, though most that have a milder charge's shape do count, as do most pairs with v_O at +2. Such states weren't searched in full. A state's energy is its cell's less the perfect cell's, with its electrons exchanged at the valence band's top and no reservoir for its atoms. Its nearest atoms are in Å from its middle. An atom's moment is the spin in its share of the cell, which can be a neighbour's dangling bond's. A small v is a vacancy.", "notes_with_values_in_HSE06_unless_they_name_another_method": [], "band_gap_eV": {"HSE06": 2.09, "r2SCAN": 1.82}, "binding_energies": {"at_fixed_charge": [{"reaction": "v_As(+1) + H_i(+1) → v_As–H_i(+2)", "binding_eV": {"HSE06": 1.56, "r2SCAN": 1.55, "r2SCAN_in_the_large_cell": 1.54}}, {"reaction": "v_As(+1) + H_i(-1) → v_As–H_i(0)", "binding_eV": {"HSE06": 1.87, "r2SCAN": 1.85, "r2SCAN_in_the_large_cell": 1.86}}, {"reaction": "v_As(0) + H_i(-1) → v_As–H_i(-1)", "binding_eV": {"HSE06": 1.43, "r2SCAN": 1.44, "r2SCAN_in_the_large_cell": 1.45}}, {"reaction": "v_As(-1) + H_i(-1) → v_As–H_i(-2)", "binding_eV": {"HSE06": 0.78, "r2SCAN": 0.85, "r2SCAN_in_the_large_cell": 0.85}}], "by_fermi_level_in_HSE06": [{"fermi_level": "the valence band's top", "reaction": "v_As(+3) + H_i(+1) + 2 e⁻ → v_As–H_i(+2)", "binding_eV": {"HSE06": 0.9}}, {"fermi_level": "mid-gap", "reaction": "v_As(+1) + H_i(-1) → v_As–H_i(0)", "binding_eV": {"HSE06": 1.87}}, {"fermi_level": "the conduction band's bottom", "reaction": "v_As(-1) + H_i(-1) → v_As–H_i(-2)", "binding_eV": {"HSE06": 0.78}}], "between_neutral_defects_in_HSE06": {"binding_eV": {"HSE06": 2.77}, "with_their_carriers_in_the_crystal": []}}, "stable_charges_in_HSE06": [2, 0, -1, -2], "charge_transition_levels": [{"transition": "(+2/0)", "above_valence_band_eV": {"HSE06": 0.88, "r2SCAN": 0.67, "r2SCAN_in_the_large_cell": 0.66}, "below_conduction_band_in_HSE06_eV": 1.21}, {"transition": "(0/-1)", "above_valence_band_eV": {"HSE06": 1.82, "r2SCAN": 1.55, "r2SCAN_in_the_large_cell": 1.54}, "below_conduction_band_in_HSE06_eV": 0.28}, {"transition": "(-1/-2)", "above_valence_band_eV": {"HSE06": 1.86, "r2SCAN": 1.7, "r2SCAN_in_the_large_cell": 1.69}, "below_conduction_band_in_HSE06_eV": 0.23}], "levels_of_metastable_charges_between": [{"transition": "(+2/+1)", "above_valence_band_eV": {"HSE06": 1.09, "r2SCAN": 0.78}, "below_conduction_band_in_HSE06_eV": 1.0}, {"transition": "(+1/0)", "above_valence_band_eV": {"HSE06": 0.67, "r2SCAN": 0.55}, "below_conduction_band_in_HSE06_eV": 1.42}], "parts_alone": {"v_As": {"stable_charges_in_HSE06": [3, 1, -1], "charge_transition_levels": [{"transition": "(+3/+1)", "above_valence_band_eV": {"HSE06": 0.33, "r2SCAN": 0.07, "r2SCAN_in_the_large_cell": 0.08}, "below_conduction_band_in_HSE06_eV": 1.76}, {"transition": "(+1/-1)", "above_valence_band_eV": {"HSE06": 1.29, "r2SCAN": 1.13, "r2SCAN_in_the_large_cell": 1.11}, "below_conduction_band_in_HSE06_eV": 0.8}], "levels_of_metastable_charges_between": [{"transition": "(+3/+2)", "above_valence_band_eV": {"HSE06": 0.46, "r2SCAN": 0.13, "r2SCAN_in_the_large_cell": 0.14}, "below_conduction_band_in_HSE06_eV": 1.63}, {"transition": "(+2/+1)", "above_valence_band_eV": {"HSE06": 0.2, "r2SCAN": 0.01, "r2SCAN_in_the_large_cell": 0.01}, "below_conduction_band_in_HSE06_eV": 1.89}, {"transition": "(+1/0)", "above_valence_band_eV": {"HSE06": 1.38, "r2SCAN": 1.14, "r2SCAN_in_the_large_cell": 1.13}, "below_conduction_band_in_HSE06_eV": 0.72}, {"transition": "(0/-1)", "above_valence_band_eV": {"HSE06": 1.21, "r2SCAN": 1.11, "r2SCAN_in_the_large_cell": 1.09}, "below_conduction_band_in_HSE06_eV": 0.88}]}, "H_i": {"stable_charges_in_HSE06": [1, -1], "charge_transition_levels": [{"transition": "(+1/-1)", "above_valence_band_eV": {"HSE06": 1.04, "r2SCAN": 0.81, "r2SCAN_in_the_large_cell": 0.82}, "below_conduction_band_in_HSE06_eV": 1.05}], "levels_of_metastable_charges_between": [{"transition": "(+1/0)", "above_valence_band_eV": {"HSE06": 1.6, "r2SCAN": 1.32, "r2SCAN_in_the_large_cell": 1.32}, "below_conduction_band_in_HSE06_eV": 0.49}, {"transition": "(0/-1)", "above_valence_band_eV": {"HSE06": 0.47, "r2SCAN": 0.31, "r2SCAN_in_the_large_cell": 0.31}, "below_conduction_band_in_HSE06_eV": 1.62}]}}, "states": [{"method": "HSE06, with r²SCAN's change to the finer mesh in its energy", "charge": 2, "stable_for_fermi_levels_eV": [0.0, 0.88], "net_spin_μB": 0, "structure": "One H lies between the sites, with 1 Al at 1.66 Å. A 4-fold site of As is empty, 0.69 Å from the H.", "energy_eV": {"HSE06": 4843.383}, "of_which_Kumagai_Oba_correction_eV": 0.325, "nearest_atoms": ["H 0.19 0.20 -0.20", "Al 1.16 1.16 -1.15", "Al -1.89 1.52 1.89", "Al -1.89 -1.89 -1.52", "Al 1.54 -1.90 1.90", "As -0.19 2.61 -2.61", "As 2.62 -0.19 -2.61"], "next_state_found": {"method": "HSE06, with r²SCAN's change to the finer mesh in its energy", "higher_by_eV": {"HSE06": 0.02}, "net_spin_μB": 0, "structure": "One H lies between the sites, with 2 Al at 1.92 to 1.93 Å. A 4-fold site of As is empty, 0.95 Å from the H."}}, {"method": "HSE06, with r²SCAN's change to the finer mesh in its energy", "charge": 1, "stable_for_fermi_levels_eV": null, "net_spin_μB": 1, "structure": "One H lies between the sites, with 2 Al at 1.84 to 1.87 Å. A 4-fold site of As is empty, 1.17 Å from the H. Its largest moments, in μB, are 0.28 on Al, 0.28 on Al and 0.11 on H.", "energy_eV": {"HSE06": 4844.478}, "of_which_Kumagai_Oba_correction_eV": 0.054}, {"method": "HSE06, with r²SCAN's change to the finer mesh in its energy", "charge": 0, "stable_for_fermi_levels_eV": [0.88, 1.82], "net_spin_μB": 0, "structure": "One H lies between the sites, with 2 Al at 1.81 to 1.84 Å. A 4-fold site of As is empty, 1.35 Å from the H.", "energy_eV": {"HSE06": 4845.148}, "of_which_Kumagai_Oba_correction_eV": 0, "nearest_atoms": ["H 0.68 -0.01 0.01", "Al 0.95 -1.28 1.28", "Al 0.93 1.28 -1.28", "Al -2.18 1.05 1.02", "Al -2.18 -1.02 -1.05", "As 2.23 0.05 2.85", "As 2.23 -2.85 -0.05", "As 2.22 -0.04 -2.86", "As 2.22 2.86 0.04"]}, {"method": "HSE06, with r²SCAN's change to the finer mesh in its energy", "charge": -1, "stable_for_fermi_levels_eV": [1.82, 1.86], "net_spin_μB": 1, "structure": "One H lies between the sites, with 2 Al at 1.63 to 1.90 Å. A 4-fold site of As is empty, 1.27 Å from the H. Its largest moments, in μB, are 0.21 on Al, 0.20 on Al and 0.14 on Al.", "energy_eV": {"HSE06": 4846.963}, "of_which_Kumagai_Oba_correction_eV": 0.168, "nearest_atoms": ["H 0.17 -0.58 0.18", "Al -1.13 -0.17 -1.14", "Al 1.27 -1.09 1.27", "Al 0.94 1.81 -1.63", "Al -1.63 1.81 0.94", "As -0.18 -2.34 2.76", "As 2.76 -2.34 -0.18", "As -2.82 -2.05 -0.19", "As -0.19 -2.05 -2.82"], "next_state_found": {"method": "HSE06, with r²SCAN's change to the finer mesh in its energy", "higher_by_eV": {"HSE06": 0.06}, "net_spin_μB": 1, "structure": "One H lies between the sites, with 2 Al at 1.69 to 2.00 Å. A 4-fold site of As is empty, 1.22 Å from the H. Of the host's other atoms, these have drawn together: Al–Al from 4.01 to 2.82 Å. Its largest moments, in μB, are 0.31 on Al and 0.10 on H."}}, {"method": "HSE06, with r²SCAN's change to the finer mesh in its energy", "charge": -2, "stable_for_fermi_levels_eV": [1.86, 2.09], "net_spin_μB": 0, "structure": "One Al lies between the sites, with 1 H at 1.85 Å, 2 Al at 2.65 to 2.66 Å and 3 As at 2.66 to 2.92 Å. One H lies between the sites, with 2 Al at 1.62 to 1.85 Å. A 4-fold site of As is empty, 1.30 Å from the Al and 1.20 Å from the H. A 4-fold site of Al is empty, 1.24 Å from the Al and 2.58 Å from the H. The two empty sites are 2.46 Å apart. Those two atoms are 1.85 Å apart.", "energy_eV": {"HSE06": 4848.827}, "of_which_Kumagai_Oba_correction_eV": 0.559, "nearest_atoms": ["Al 0.38 0.39 0.27", "H -0.85 -0.87 -0.32", "Al -1.93 -1.93 -0.90", "As -0.43 2.17 -1.89", "As 2.16 -0.43 -1.89", "Al 1.05 -1.61 1.89", "Al -1.61 1.07 1.89", "As 2.23 2.23 0.78", "As -0.46 -3.39 -2.18", "As -3.39 -0.45 -2.17"], "next_state_found": {"method": "HSE06, with r²SCAN's change to the finer mesh in its energy", "higher_by_eV": {"HSE06": 0.1}, "net_spin_μB": 0, "structure": "One H lies between the sites, with 2 Al at 1.71 to 1.72 Å. A 4-fold site of As is empty, 1.75 Å from the H. Of the host's other atoms, these have drawn together: Al–Al from 4.01 to 2.82 Å and Al–Al from 4.01 to 2.83 Å."}}, {"method": "HSE06, with r²SCAN's change to the finer mesh in its energy", "charge": -3, "stable_for_fermi_levels_eV": null, "net_spin_μB": 1, "structure": "One H lies between the sites, with 2 Al at 1.70 Å. A 4-fold site of As is empty, 1.79 Å from the H. Of the host's other atoms, these have drawn together: Al–Al from 4.01 to 2.81 Å and Al–Al from 4.01 to 2.79 Å. Its largest moments, in μB, are 0.16 on Al, 0.14 on Al, 0.11 on Al and 0.11 on Al.", "energy_eV": {"HSE06": 4851.53}, "of_which_Kumagai_Oba_correction_eV": 1.156}], "search": {"charges_tried": [-4, -3, -2, -1, 0, 1, 2, 3, 4, 5, 6], "r2SCAN_relaxations_in_the_small_cell": 571, "r2SCAN_relaxations_in_the_main_cell": 86, "HSE06_relaxations": 20}, "host_crystal": {"lattice": "relaxed in r²SCAN", "primitive_cell_Å": ["2.8390 -2.8390 0.0000", "-2.8390 0.0000 -2.8389", "2.8390 2.8390 0.0000"], "atoms_Å": ["Al 0.0000 0.0000 0.0000", "As 1.4195 -1.4195 -1.4195"], "static_permittivity_in_r2SCAN_xx_yy_zz": [10.2, 10.2, 10.2], "supercells": {"small": {"atoms": 64, "nearest_image_Å": 11.4}, "main": {"atoms": 216, "nearest_image_Å": 17.0, "matrix": [[-3, -6, -3], [-3, 0, 3], [-3, 0, -3]], "k_point": [0.23, -0.23, -0.25]}, "large": {"atoms": 512, "nearest_image_Å": 22.7}}}, "run_times": ["search of many r²SCAN relaxations, four at a time, in the small cell, 16 runs (63 to 65 atoms): 503 to 2,429 s each on 16 vCPUs (AMD EPYC).", "r²SCAN relaxation, in the main cell, 87 runs: 5 to 22 s each on one H100.", "HSE06 band edges, in the primitive cell (2 atoms): 7 s on 32 vCPUs (AMD EPYC).", "r²SCAN band edges, in the primitive cell, 2 runs (2 atoms): 5 to 24 s each on 32 vCPUs (AMD EPYC).", "HSE06 relaxation, in the main cell, 21 runs: 11 to 42 s each on one H100.", "r²SCAN single point, in the main cell on 2×2×2 k-points, 31 runs: 8 to 15 s each on one H100.", "r²SCAN single point, in the main cell, 13 runs: 4 to 7 s each on one H100.", "r²SCAN relaxation, in the large cell, 5 runs: 11 to 30 s each on one H100."]}